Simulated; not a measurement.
{"formula": "HgSO4", "space_group": "Pmn2_1", "property": "relaxed structure and ground state", "method": {"name": "BEEF-vdW", "program": "VASP 6.6.1", "in_general": "The crystal is relaxed with density functional theory in VASP, a plane-wave PAW code, using BEEF-vdW, a nonlocal van der Waals functional that was trained on molecules, solids and surfaces, with spin. DFT starts from a learned potential's guess (PET-MAD or PET-OMat) where that lies near the starting structure, and from the starting structure too where the guess goes far. A few collinear magnetic orders are tried wherever a moment survives, and the relaxation keeps the starting symmetry unless such an order lowers it. All this is at 0 K, for perfectly ordered crystals, without zero-point energy, spin–orbit coupling or a Hubbard U. VASP gives the energies, forces and stresses, and our own optimiser moves the atoms and the cell, with the stress corrected for the finite cutoff."}, "values": {"volume_Å3_per_atom": 13.95, "density_g_per_cm3": 5.89, "formation_energy_eV_per_atom": -0.945, "band_gap_eV": 1.38, "least_direct_gap_eV": 1.6, "magnetic_order": "none"}, "structure": {"cell": {"a": 6.661, "b": 4.988, "c": 5.038}, "sites": [["Hg", "2a", 0, 0.188, 0], ["S", "2a", 0, 0.6831, 0.49], ["O", "2a", 0, 0.3914, 0.4298], ["O", "2a", 0, 0.7163, 0.7817], ["O", "4b", 0.1769, 0.821, 0.3616]], "relaxed_in": "BEEF-vdW", "starting_structure": "a measured one from the Crystallography Open Database", "before_relaxation": {"space_group": "Pmn2_1", "cell": {"a": 6.572, "b": 4.778, "c": 4.812}, "sites": [["Hg", "2a", 0, 0.1724, 0], ["S", "2a", 0, 0.6745, 0.4944], ["O", "2a", 0, 0.3709, 0.432], ["O", "2a", 0, 0.7124, 0.7893], ["O", "4b", 0.1791, 0.8104, 0.3561]]}}, "measured": ["Measured at an unlisted temperature: a = 6.572 Å, b = 4.778 Å and c = 4.812 Å (Zeitschrift für Kristallographie 153, 121, 1980; COD 8103528). The relaxed volume is 10.8% larger. In the measured cell, the relaxed fractional coordinates put every atom within 0.10 Å of its measured place."], "notes_on_the_results": {"notes": ["Relaxed HgSO₄: space group Pmn2_1, 12 atoms in the primitive cell, 13.95 Å³ per atom, 5.89 g/cm³", "Neighbours: Hg has 7 O at 2.26 to 2.86 Å [1 more O at 3.05 Å]. S has 4 O (1 at 1.48, 1 at 1.49 and 2 at 1.51 Å). O1 has 1 S at 1.49 Å and 1 Hg at 2.39 Å (S–O–Hg 127°). O2 has 1 S at 1.48 Å and 2 Hg at 2.60 and 2.86 Å. O3 has 1 S at 1.51 Å and 2 Hg at 2.26 and 2.84 Å.", "Formation energy: −0.945 eV per atom, from fcc Hg (space group Fm-3m, not its usual form; BEEF-vdW hardly binds mercury, so this is a much expanded insulator, and not the metal), orthorhombic S₈ (space group Fddd) and O₂ molecules.", "Magnetism: no moments survive from a start with parallel spins.", "Band gap (BEEF-vdW): 1.38 eV, indirect, from a point near k = (0.42, 0.5, 0) to Γ. The least direct gap is 1.60 eV, at Γ. Here k is in the reciprocal axes of the conventional cell."]}, "run_times": {"this_calculation": ["VASP, BEEF-vdW single point (12 atoms, 36 k-points, spin-polarised, light settings): 41 s on 16 vCPUs (AMD EPYC).", "The learned potential PET-OMat, finite-difference Hessian to precondition DFT's relaxation, 2 runs (12 atoms): 9 to 10 s each on 4 vCPUs (AMD EPYC).", "VASP, BEEF-vdW relaxation, 2 runs (12 atoms): 4.1 min (36 k-points, 6 steps) and 4.5 min (120 k-points, 3 steps) on 16 vCPUs (AMD EPYC).", "VASP, BEEF-vdW single point with band energies (12 atoms, 72 k-points, bands at 116 k-points): 3.2 min on 16 vCPUs (AMD EPYC).", "Together these used 3.4 vCPU-hours."]}}